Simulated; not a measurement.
{"formula": "ZrBeSi", "space_group": "P6_3/mmc", "property": "electric field gradients and quadrupole couplings", "method": {"name": "r²SCAN", "program": "dft", "known_error": "In our tests on 74 crystals, 83 quadrupole couplings of various elements lay typically 10% from the measured ones, and within 25% four times in five, though small ones can be far off."}, "notes": ["The gradients are for atoms at rest. Vzz is the tensor's principal value of largest size. A coupling is the size of eQVzz/h, for the isotope's tabulated quadrupole moment Q (Stone, IAEA, INDC(NDS)-0833, 2021)."], "caution": "Some of these results are doubtful; see the notes after them.", "values": {"sites": {"Zr": {"Vzz_1e21_V_per_m2": -0.7, "asymmetry": 0.0, "isotope": "91Zr", "quadrupole_coupling_size_MHz": 2.99, "highest_NQR_line_MHz": 0.898}, "Be": {"Vzz_1e21_V_per_m2": -0.01}, "Si": {"Vzz_1e21_V_per_m2": 0.64, "asymmetry": 0.0}}}, "structure": {"cell": {"a": 3.729, "c": 7.238}, "sites": [["Zr", "2a", 0, 0, 0], ["Be", "2c", "1/3", "2/3", 0.25], ["Si", "2d", "1/3", "2/3", 0.75]], "relaxed_in": "r²SCAN", "starting_structure": "a calculated one from the Materials Project"}, "ground_state": {"method": "r²SCAN", "program": "dft", "energy_above_hull_meV_per_atom": 0, "magnetic_order": "none"}, "notes_on_the_results": {"notes": ["At Zr and Si, a coarser mesh of k-points may change the gradient by up to a quarter, or by 0.04 × 10²¹ V/m² where it is small.", "At Be the asymmetry comes out as 0.00, with Vzz along c, and 9Be's coupling and highest NQR line as 0.017 and 0.009 MHz. Only Vzz is given as a value, and it shows only that the gradient is near zero, since in a metal so small a one may be mostly the k-mesh's noise."]}, "run_times": {"this_property": ["r²SCAN single point with electric field gradients (6 atoms, 5,808 k-points): 5 s on 16 vCPUs (AMD EPYC).", "r²SCAN single point with electric field gradients (6 atoms, 2,601 k-points): 8 s on 4 vCPUs (AMD EPYC).", "Together these used 1.9 vCPU-minutes."]}}